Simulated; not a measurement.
{"formula": "BaGa2Si2O8", "space_group": "P2_1/c", "property": "spin–orbit splittings at the band edges", "method": {"name": "r²SCAN with spin–orbit coupling", "program": "dft", "known_error": "In our tests on 11 semiconductors with no atom heavier than tellurium, r²SCAN's split-off energies were typically 5% under the measured ones (in Carrier and Wei, arXiv:cond-mat/0403409), while its gaps are usually too narrow, and its spin splittings have had only one test against measurement (Sakano et al., arXiv:1205.3005)."}, "notes": ["The bands, and so the gap, were made self-consistent with spin–orbit coupling, with no atom moved.", "The crystal has an inversion, which with time reversal keeps every level twofold, so no band's spins are split.", "Coordinates of k are in the reciprocal axes of the conventional cell.", "The remaining notes are on the crystal's structure and ground state.", "The gap in r²SCAN is typically 20 to 30% too narrow, by our tests."], "structure": {"cell": {"a": 8.637, "b": 9.747, "c": 9.165, "beta": 90.41}, "sites": [["Ba", "4e", 0.248, 0.0875, 0.1054], ["Ga", "4e", 0.0756, 0.6894, 0.0619], ["Ga", "4e", 0.4302, 0.0784, 0.7225], ["Si", "4e", 0.0613, 0.0856, 0.7358], ["Si", "4e", 0.4432, 0.6988, 0.0691], ["O", "4e", 0.0003, 0.0673, 0.3039], ["O", "4e", 0.0509, 0.6346, 0.631], ["O", "4e", 0.0552, 0.1875, 0.5965], ["O", "4e", 0.2366, 0.0885, 0.8032], ["O", "4e", 0.2735, 0.6543, 0.0123], ["O", "4e", 0.4324, 0.1888, 0.5634], ["O", "4e", 0.4471, 0.6421, 0.6262], ["O", "4e", 0.4975, 0.0961, 0.3003]], "relaxed_in": "r²SCAN", "starting_structure": "a guess, made by putting other elements into another crystal's structure, and relaxing or resizing it with learned potentials"}, "values": {"r²SCAN_gap_without_the_coupling_eV": 4.88, "r²SCAN_gap_with_the_coupling_eV": 4.88, "valence_top_at": "zone-boundary point k = (0.5, 0.5, 0)", "conduction_bottom_at": "Γ", "valence_spin_splitting_meV": 0, "valence_spin_splitting_coefficient_α_eV_Å": 0, "conduction_spin_splitting_meV": 0, "conduction_spin_splitting_coefficient_α_eV_Å": 0}, "ground_state": {"method": "r²SCAN", "program": "dft", "energy_above_hull_meV_per_atom": 0, "magnetic_order": "none"}, "notes_on_the_results": {"notes": ["Without the coupling, neither edge is a threefold level that lies clear of the other bands, so no split-off energy is given."]}, "run_times": {"this_property": ["r²SCAN+SOC single point with band energies (52 atoms, 16 k-points, with a search for the band edges over many further k-points): 69 s on 16 vCPUs (AMD EPYC)."]}}